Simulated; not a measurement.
{"formula": "CoSb2O6", "space_group": "P4_2/mnm", "property": "sound speeds, the Debye temperature, and rough estimates of the thermal conductivity", "method": {"name": "Christoffel's equation for sound, starting from the crystal as relaxed in BLYP", "program": "dft", "run_in": "BLYP", "by_quantity": ["Debye temperature, longitudinal speed of sound, transverse speed of sound: BLYP, from the elastic constants"], "in_general": "The elastic constants, from strained cells in the ground state's own method, give the speeds and the Debye temperature. Cahill's model gives the conductivity of a glass, and Slack's formula a rough one for the crystal, with no scattering calculated and the anharmonicity guessed from Poisson's ratio. In our test on 51 measured crystals, with r²SCAN's elastic constants, Slack's was typically off by a factor of 2.6, either way. The ground state's own program gives the stresses. Our own scripts fit the elastic constants to them, and apply the published formulas.", "caveats": ["The ground state's runs didn't search the filling of the open d or f shell, so a state of lower energy, perhaps with a gap, may have been missed."]}, "values": {"longitudinal_sound_speed_of_a_polycrystal_in_km/s": 6.5, "shear_sound_speed_of_a_polycrystal_in_km/s": 3.62, "Debye_mean_of_the_sound_speeds_in_km/s": 3.96, "highest_sound_speed_in_any_direction_in_km/s": 7.35, "lowest_sound_speed_in_any_direction_in_km/s": 2.6, "acoustic_impedance_of_a_polycrystal_in_MRayl": 39.4, "Debye_temperature_from_the_elastic_constants_in_K": 514, "least_lattice_thermal_conductivity_at_300_K_by_Cahill's_model_in_W/(m_K)": 1.2, "lattice_thermal_conductivity_at_300_K_by_Slack's_formula_in_W/(m_K)": null}, "structure": {"cell": {"a": 4.777, "c": 9.562}, "sites": [["Co", "2a", 0, 0, 0], ["Sb", "4e", 0, 0, 0.3322], ["O", "4f", 0.3074, 0.3074, 0], ["O", "8j", 0.3045, 0.3045, 0.3301]], "relaxed_in": "BLYP", "starting_structure": "a measured one from the Crystallography Open Database"}, "notes_on_the_results": {"notes": ["Sound, from the elastic constants by the DFT code's BLYP: in a polycrystal 6.50 km/s lengthwise and 3.62 in shear, from a bulk modulus of 150 GPa, a shear modulus of 79.5 GPa and a density of 6.06 g/cm³. Its acoustic impedance is 39.4 MRayl.", "The three waves' speeds in km/s are 5.72, 4.89 and 3.55 along a; 7.35, 3.55 and 3.55 along c. Over all directions they range from 2.60 to 7.35.", "Debye temperature: 514 K, from a mean speed of 3.96 km/s, which is over the single crystal's directions and weights the slowest waves most.", "Cahill's model gives 1.20 W/(m K) at 300 K for the conductivity that its lattice would have as a glass, which is roughly the least that it could have.", "In BLYP it is a metal, whose electrons carry and scatter heat, so Slack's estimate is left out."]}, "run_times": {"this_calculation": ["BLYP relaxation in a fixed cell for the elastic constants, 7 runs (36 atoms, 396 k-points, spin-polarised): from 4.7 min (5 steps) to 32 min (8 steps) on 16 vCPUs, summing to 1.8 h."]}}